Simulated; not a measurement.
{"formula": "CsMnP", "space_group": "P4/nmm", "property": "lattice thermal conductivity", "of": {"temperature_K": 300}, "method": {"name": "the phonons' Boltzmann equation with three-phonon, four-phonon and isotope scattering but none by spins, and wave-like tunnelling between branches, on forces from r²SCAN+rVV10", "program": "The DFT code, phono3py 4.13 and FourPhonon 1.3, with our own scripts for the force constants", "known_error": "In our test of r²SCAN+rVV10 near 300 K on 14 crystals of layers or chains, and none of molecules, it was typically a factor of 1.4 from the measured value, and mostly too high. None of those was a metal or a magnet, or held hydrogen."}, "notes": ["The conductivity is a mean over directions, for the perfect lattice as it is at 0 K, whether or not that survives to this temperature.", "The force constants were fitted to the forces in 28 randomly displaced supercells, with Born charges found by perturbation theory with PBEsol+U, on the crystal as relaxed in that, with a U of 3.9 eV on Mn.", "Across weak bonds the value is the least sure: in three layered crystals, other random supercells moved it by 11 to 24%, and the ratio of the best direction to the worst by up to 37%.", "The strongest bonds set the cubic forces' share, which says little of a loosely held atom.", "The carriers' medians are weighted by the heat that each mode carries, and that of the free path needn't be the product of the other two. These medians follow whichever modes still carry the heat, so more scattering can raise them.", "The carriers' speed along a direction is only its part that way, and the figures that name no direction are of the mean.", "Branches are counted from the lowest at each wavevector.", "The phonons' mesh has 2,023 wavevectors, and a listed mode's share of the heat is that of all its equivalent wavevectors together. The modes nearest Γ also stand for the longer waves that the mesh misses, so their shares, and those of the lowest frequencies, depend on the mesh.", "Tunnelling between branches is in the conductivity, and is left out of the shares of the heat and of the medians.", "The grains' walls are taken to scatter every phonon. The values by axis within one grain include tunnelling.", "The heat capacity and the diffusivity too are the vibrations' alone.", "Wavevectors q are in the reciprocal axes of the conventional cell.", "The remaining notes are on the crystal's structure and ground state.", "Without a U, the gap in r²SCAN+rVV10 of a compound with moments on an open d shell can be several times too narrow.", "r²SCAN+rVV10 can choose the wrong magnetic order, or give one to a crystal that really has none."], "structure": {"origin_choice": 2, "cell": {"a": 4.222, "c": 8.854}, "sites": [["Cs", "2c", 0.25, 0.25, 0.3483], ["Mn", "2a", 0.75, 0.25, 0], ["P", "2c", 0.25, 0.25, 0.8519]], "relaxed_in": "r²SCAN+rVV10", "starting_structure": "a measured one from the Crystallography Open Database"}, "values": {"conductivity_W_per_m_K": 3.8, "conductivity_by_axis_W_per_m_K": {"a": 5.0, "b": 5.0, "c": 1.2}, "isotopically_pure_conductivity_W_per_m_K": 3.8, "conductivity_in_100_nm_grains_W_per_m_K": 2.6, "conductivity_by_axis_within_one_100_nm_grain_W_per_m_K": {"a": 3.5, "b": 3.5, "c": 0.84}, "frequency_below_which_heat_is_carried_in_100_nm_grains_cm-1": {"50%": 52, "90%": 167}, "percent_of_heat_by_the_lowest_three_branches_in_100_nm_grains": 57, "lattice_thermal_diffusivity_mm2_per_s": 2.5, "isochoric_heat_capacity_MJ_per_m3_K": 1.48, "heat_carriers": {"median_free_path_nm": 37, "median_speed_km_per_s": 1.7, "median_lifetime_ps": 17, "percent_of_heat_capacity_that_carries_half_the_heat": 2.5}, "heat_carriers_along_the_best_direction": {"median_speed_km_per_s": 1.3, "median_lifetime_ps": 17, "percent_of_heat_capacity_that_carries_half_the_heat": 1.7}, "heat_carriers_along_the_worst_direction": {"median_speed_km_per_s": 0.87, "median_lifetime_ps": 20, "percent_of_heat_capacity_that_carries_half_the_heat": 0.93}, "frequency_below_which_heat_is_carried_cm-1": {"50%": 43, "90%": 155}, "percent_of_heat_by_frequency_cm-1": {"0 to 20": 11, "20 to 40": 32, "40 to 60": 24, "60 to 80": 10, "80 to 100": 2, "100 to 120": 3, "120 to 140": 3, "140 to 160": 6, "160 to 180": 4, "over 180": 5}, "percent_of_heat_by_branch": {"1": 26, "2": 20, "3": 22, "4": 3, "5": 5, "6": 3, "7 to 18": 21}, "modes_that_carry_the_most_heat": [{"branch": 3, "at": "q = (1/17, 0, 0)", "equivalent_wavevectors": 4, "frequency_cm-1": 18, "speed_km_per_s": 3.9, "lifetime_ps": 100, "percent_of_heat": 3.6}, {"branch": 2, "at": "q = (1/17, 0, 0)", "equivalent_wavevectors": 4, "frequency_cm-1": 12, "speed_km_per_s": 2.6, "lifetime_ps": 110, "percent_of_heat": 1.9}, {"branch": 3, "at": "q = (1/17, 1/17, 0)", "equivalent_wavevectors": 4, "frequency_cm-1": 25, "speed_km_per_s": 3.7, "lifetime_ps": 59, "percent_of_heat": 1.7}, {"branch": 3, "at": "q = (2/17, 1/17, 0)", "equivalent_wavevectors": 8, "frequency_cm-1": 39, "speed_km_per_s": 3.3, "lifetime_ps": 41, "percent_of_heat": 1.6}, {"branch": 3, "at": "q = (1/17, 0, 1/7)", "equivalent_wavevectors": 8, "frequency_cm-1": 23, "speed_km_per_s": 3.5, "lifetime_ps": 28, "percent_of_heat": 1.6}, {"branch": 2, "at": "q = (2/17, 1/17, 1/7)", "equivalent_wavevectors": 16, "frequency_cm-1": 29, "speed_km_per_s": 2.2, "lifetime_ps": 45, "percent_of_heat": 1.5}, {"branch": 3, "at": "q = (1/17, 1/17, 1/7)", "equivalent_wavevectors": 8, "frequency_cm-1": 29, "speed_km_per_s": 3.4, "lifetime_ps": 30, "percent_of_heat": 1.4}, {"branch": 3, "at": "q = (2/17, 1/17, 1/7)", "equivalent_wavevectors": 16, "frequency_cm-1": 41, "speed_km_per_s": 3.1, "lifetime_ps": 20, "percent_of_heat": 1.4}], "heat_capacity_weighted_anharmonic_linewidth_percent_of_frequency": 1.1, "cubic_forces_at_classical_thermal_displacements_percent_of_harmonic": 21, "four_phonon_percent_of_heat_carrying_phonons_scattering": 11, "tunnelling_percent_of_conductivity": 1}, "ground_state": {"method": "r²SCAN+rVV10", "program": "dft", "energy_above_hull_meV_per_atom": 0, "magnetic_order": "antiferromagnetic"}, "notes_on_the_results": {"notes": ["The forces are those of the antiferromagnetic state that was calculated, at 0 K. Its spins then have less symmetry than the crystal, so the fit averages the force constants over their domains, and misses the harmonic forces by 0.7%. Heat that the spins carry is left out, and so is their scattering of phonons. That scattering would lower the lattice's part, above all where the spins are disordered. In our test at 300 K, MnF₂, MnO and MnTe, and NiO and Fe₂O₃ with a U, came out at 0.7 to 1.4 times their measured conductivities, but Cr₂O₃ at 3.4 times.", "The conductivity would be 17% higher without four-phonon scattering, and 8% lower in the relaxation-time approximation.", "Our own correction for the longest sound waves, which phono3py's mesh samples poorly, gives 6% of the conductivity.", "By the fitted force constants, the lowest optical mode at Γ is 63 cm⁻¹, moving the atoms mostly perpendicular to c, with 99% of its kinetic energy on Cs; and the lowest mode of the waves that double the cell, at Z, is 29 cm⁻¹, moving the atoms mostly perpendicular to c, with 53% of its kinetic energy on Cs, 31% on Mn and 16% on P. Under 40 cm⁻¹ the fit can be off by tens of cm⁻¹, and can hide a weak instability. A mode can be low because its atoms are heavy, so these shares needn't show which atom is held most loosely.", "A separate calculation of its harmonic spectrum, by frozen waves, found no imaginary mode at its own wavevectors."]}, "run_times": {"this_property": ["Drawing of randomly displaced supercells: 2 s on 4 vCPUs (AMD EPYC).", "r²SCAN+rVV10 single point, 32 runs (spin-polarised): from 39 s (72 atoms, 6 k-points) to 2.8 min (120 atoms, 9 k-points) on 16 vCPUs (AMD EPYC), summing to 40 min.", "PBEsol+U single point (24 atoms, 32 k-points, spin-polarised): 20 s on 4 vCPUs (AMD EPYC).", "PBEsol+U single point (24 atoms, 72 k-points, spin-polarised): 14 s on 16 vCPUs (AMD EPYC).", "PBEsol+U relaxation (24 atoms, 32 k-points, spin-polarised, 6 steps): 17 s on 16 vCPUs (AMD EPYC).", "PBEsol+U single point with band energies, 2 runs (24 atoms, 72 k-points, spin-polarised): 14 s (bands at 6 k-points) and 28 s (bands at 34 k-points) on 16 vCPUs (AMD EPYC).", "PBEsol+U DFPT permittivity and Born charges with their ground state (24 atoms, 49 k-points, further k-points of its own for the field's response, spin-polarised): 97 s on 16 vCPUs (AMD EPYC).", "phono3py and FourPhonon, phonon Boltzmann transport with three-phonon scattering and randomly sampled four-phonon processes, after a fit of force constants to given forces (6 atoms, 2,023 three-phonon q-points): 4.8 min on 16 vCPUs (AMD EPYC).", "Together these used 13 vCPU-hours."]}}